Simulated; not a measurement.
{"formula": "ScTiGa", "space_group": "P4/nmm", "property": "Bader charges", "method": {"name": "r²SCAN, with Bader's analysis of the density", "program": "our DFT code", "known_error": "In our tests on over 100 crystals, our DFT code's and VASP's mean charges of an element differed by 0.01 e in the median, and by about 0.3 e at most, in perchlorates, where our DFT code's match a calculation with all the electrons."}, "notes": ["A Bader charge is not an oxidation state: in a salt it's usually smaller, and in an alloy it also counts how the atoms share the space.", "Our own script averages the atoms' charges, and gives any maximum of the density on a bond between two like atoms of a non-metal or metalloid to those atoms.", "Electrons between the atoms, as in an electride, count as an atom's unless the density has a maximum there.", "The remaining notes are on the crystal's structure and ground state.", "r²SCAN can give a metal moments that are too large, or that the real one lacks, and can choose the wrong order."], "values": {"mean_charges_e": {"Sc": 1.5, "Ti": 0.6, "Ga": -2.1}, "mean_basin_volumes_Å3": {"Sc": 12.7, "Ti": 14.9, "Ga": 29.7}}, "structure": {"origin_choice": 2, "cell": {"a": 3.916, "c": 7.47}, "sites": [["Sc", "2c", 0.25, 0.25, 0.3463], ["Ti", "2a", 0.75, 0.25, 0], ["Ga", "2c", 0.25, 0.25, 0.7394]], "relaxed_in": "r²SCAN", "starting_structure": "a calculated one from the Alexandria database"}, "ground_state": {"method": "r²SCAN", "program": "our DFT code", "energy_above_hull_meV_per_atom": 10, "magnetic_order": "ferromagnetic"}, "run_times": {"this_property": ["Our DFT code, r²SCAN single point with Bader charges (6 atoms, 1,024 k-points, spin-polarised): 53 s on 4 vCPUs (AMD EPYC)."]}}